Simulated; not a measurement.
{"formula": "Cs2TeI4Br2", "space_group": "I4/mmm", "property": "electric field gradients and quadrupole couplings", "method": {"name": "r²SCAN+rVV10", "program": "dft", "known_error": "In our tests on 74 crystals, 83 quadrupole couplings of various elements lay typically 10% from the measured ones, and within 25% four times in five, though small ones can be far off."}, "notes": ["The gradients are for atoms at rest. Vzz is the tensor's principal value of largest size. A coupling is the size of eQVzz/h, for the isotope's tabulated quadrupole moment Q (Stone, IAEA, INDC(NDS)-0833, 2021).", "Spin–orbit coupling is left out, which can move the gradients at and beside Te and I. In our tests it moved some heavy elements' by next to nothing, and Bi's in Bi₂Se₃ by over half.", "The remaining notes are on the crystal's structure and ground state.", "The gap of a halide in r²SCAN+rVV10 is typically 25 to 35% too narrow, by our tests.", "With spin–orbit coupling a gap in r²SCAN+rVV10 is usually too narrow, so it needn't be nearer the real one than the gap without."], "structure": {"cell": {"a": 8.169, "c": 11.219}, "sites": [["Cs", "4d", 0, 0.5, 0.25], ["Te", "2a", 0, 0, 0], ["I", "8h", 0.2547, 0.2547, 0], ["Br", "4e", 0, 0, 0.2426]], "relaxed_in": "r²SCAN+rVV10", "starting_structure": "a calculated one from the Open Quantum Materials Database"}, "values": {"sites": {"Cs": {"Vzz_1e21_V_per_m2": -0.67, "asymmetry": 0.0, "isotope": "133Cs", "quadrupole_coupling_size_MHz": 0.056, "highest_NQR_line_MHz": 0.012}, "Te": {"Vzz_1e21_V_per_m2": 12.3, "asymmetry": 0.0}, "I": {"Vzz_1e21_V_per_m2": 59.2, "asymmetry": 0.0, "isotope": "127I", "quadrupole_coupling_size_MHz": 986, "highest_NQR_line_MHz": 296}, "Br": {"Vzz_1e21_V_per_m2": 38.5, "asymmetry": 0.0, "Vzz_axis": "along c (towards a neighbouring Te)", "isotope": "79Br", "quadrupole_coupling_size_MHz": 287, "highest_NQR_line_MHz": 144}}}, "ground_state": {"method": "r²SCAN+rVV10", "program": "dft", "energy_above_hull_meV_per_atom": 8, "magnetic_order": "none"}, "notes_on_the_results": {"notes": ["By Löwdin's projections, Br's p orbital along the axis of Vzz holds 1.55 electrons, and the two across it 1.90 each on average. These counts move charge from anions to cations, so they compare only between sites with like neighbours, and to about 0.03 electron. In our tests such counts followed large changes of a gradient, but not always those of about 10%.", "The remaining notes are on the crystal's structure and ground state.", "The crystal's relaxation began in space group I4/m with 9 atoms in the primitive cell, and ended within 0.03 Å of the higher symmetry of space group I4/mmm."]}, "run_times": {"this_property": ["r²SCAN+rVV10 single point with electric field gradients (9 atoms, 5×5×5 k-mesh): 33 s on 4 vCPUs (Intel Xeon).", "r²SCAN+rVV10 single point (9 atoms, 5×5×5 k-mesh): 38 s on 4 vCPUs (Intel Xeon).", "Together these used 4.7 vCPU-minutes."]}}